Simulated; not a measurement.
{"formula": "Mg2Cu3Si", "space_group": "P6_3/mmc", "property": "orbital make-up of the electronic states", "method": {"name": "r²SCAN, with Löwdin's projections of the states", "program": "our DFT code", "known_error": "In our tests on 61 crystals, our DFT code and VASP agreed within 0.05 eV on a centre and 1 point on a share nine times in ten, but another choice of orbitals often changes a share by 10 to 60% of itself, and typically moves a centre by 0.1 eV, or by 0.3 for an early metal's d and 0.7 for a metal's p."}, "notes": ["Our DFT code projects the states on free atoms' orbitals, made orthogonal by Löwdin's method, and our own script averages over energy, so counts and shares are approximate.", "A shell's centre is the mean energy of the middle 80% of its filled states, over all its element's atoms, and its marks are the means around their 10% and 90% points. Its count includes its share of the bonds, so a formally empty shell has one too.", "Energies are from the Fermi level, and states are counted down to −12 eV, or −17 for Si 3p. A shell may have gaps between its marks, so its centre is a mean and needn't be a level. Weight in a distant band can pull a mark far out, and the centre too.", "Densities of states are of both spins, and are converged to about 5%, except beside narrow peaks and in dips. Those at the Fermi level are averaged over about 0.1 eV, so beside a steep edge they take in its tail."], "caution": "Some of these results are doubtful; see the notes after them.", "structure": {"cell": {"a": 4.977, "c": 7.821}, "sites": [["Mg", "4f", "1/3", "2/3", 0.0607], ["Cu", "6h", 0.8316, 0.6632, 0.25], ["Si", "2a", 0, 0, 0]], "relaxed_in": "r²SCAN", "starting_structure": "a calculated one from the Materials Project"}, "values": {"filled_shells": {"Cu 3d": {"electrons_per_atom": 9.8, "centre_eV": -3.67, "lower_mark_eV": -4.8, "upper_mark_eV": -2.6}, "Si 3p": {"electrons_per_atom": 3.9, "centre_eV": -3.87, "lower_mark_eV": -6.9, "upper_mark_eV": -0.8}}, "states_at_the_fermi_level_per_eV_per_atom": 0.21, "mean_states_per_eV_per_atom_in_ranges_from_the_fermi_level": {"−1.5 to 0 eV": 0.31, "−0.3 to 0 eV": 0.24, "0 to 0.3 eV": 0.23, "0 to 1.5 eV": 0.22}, "shares_at_the_fermi_level_percent": {"Si 3p": 33, "Cu 3d": 16, "the rest": 51}, "states_at_the_fermi_level_per_eV_per_atom_of_its_element": {"Cu 3d": 0.066, "Si 3p": 0.4}}, "ground_state": {"method": "r²SCAN", "program": "our DFT code", "energy_above_hull_meV_per_atom": 0, "magnetic_order": "none"}, "notes_on_the_results": {"notes": ["Within 1.5 eV of the Fermi level the density of states, per eV and atom and averaged over about 0.1 eV, is highest (0.51) at −1.30 eV. Within 1.5 eV of the Fermi level it is lowest (0.12) at +0.80 eV.", "The rest of the states lies in shells that aren't named, such as most elements' outer s, or in no orbital, as between the atoms. At the Fermi level it is so large that the named shells are a poor description. Most metals' empty p shells aren't projected on, so their neighbours' counts and shares take in part of that weight."]}, "run_times": {"this_property": ["Our DFT code, r²SCAN single point with density of states (12 atoms, 320 k-points, 2,025-point k-mesh for the density of states): 13 s on 16 vCPUs (AMD EPYC)."]}}